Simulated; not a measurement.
{"formula": "PtAu2Bi6", "space_group": "P-31m", "property": "optical response and colour of a metal", "method": {"name": "r²SCAN+rVV10", "program": "dft", "known_error": "In our tests on 21 metals, its reflectance near 633 nm missed the measured one by 4 percentage points in the median, but by 19 to 28 in copper, TiN and AuAl₂, and in an earlier test by 38 in VN."}, "notes": ["The spectrum is that of independent particles, without local fields or spin–orbit coupling. The free electrons' damping isn't calculated, but taken as 0.1 eV. The transitions between bands are smeared by 0.1 eV, and their lifetimes, which would smooth peaks and dips, are left out.", "A reflectance is a flat surface's at normal incidence, and the colour is that of its mirror reflection in daylight. They and ε are means over polarisations. The film is free-standing and has that mean ε, and the sunlight is AM1.5G. The sphere is far smaller than the wavelength, and a value for a range is a mean over photon energy.", "r²SCAN+rVV10 puts the filled d bands of Au too high, so any transitions from them begin too low, in a true metal by some tenths of an eV.", "The lowest plasmon is taken as the first energy at which ε₁ rises through zero with an ε₂ under 2, or under 5 if that zero is sharp. The strongest peak of energy loss can lie far higher. Over 8 eV ε₁ often grazes zero, so the plasmon can be many eV wide, and another zero could have counted. Its energy hasn't been tested against measurement."], "structure": {"cell": {"a": 7.177, "c": 5.704}, "sites": [["Pt", "1a", 0, 0, 0], ["Au", "2d", "1/3", "2/3", 0.5], ["Bi", "6k", 0.3536, 0, 0.2109]], "relaxed_in": "r²SCAN+rVV10", "starting_structure": "a calculated one from the Alexandria database"}, "values": {"unscreened_plasma_energy_of_free_electrons_eV": 4.51, "least_unscreened_plasma_energy_over_polarisations_eV": 4.24, "polarisation_of_plasmon_and_onset": "none, as they are those of the mean ε", "lowest_plasmon_eV": 10.35, "interband_onset_eV": null, "reflectance_percent": {"450 nm": 68, "550 nm": 67, "633 nm": 71, "650 nm": 72}, "permittivity_at_633_nm": {"ε1": -16, "ε2": 23}, "interband_ε2": {"0.5 eV": 112, "0.75 eV": 90, "1 eV": 69, "1.25 eV": 49, "1.5 eV": 36, "2 eV": 22, "3 eV": 12, "5 eV": 4.8}, "plasmonic_quality_−ε1/ε2_at_633_nm": 0.69, "colour_CIELAB": {"L*": 86, "a*": 1, "b*": 0, "C*": 1}, "sunlight_absorbed_by_an_opaque_piece_percent": 28, "daylight_through_a_10_nm_film_percent": 19, "width_of_hyperbolic_range_eV": 0.0, "absorption_of_a_small_sphere_in_water_um2_per_um3": {"400 to 700 nm": 13, "700 to 1350 nm": 2.9}, "mean_interband_ε2_from_800_to_2500_nm": 68}, "ground_state": {"method": "r²SCAN+rVV10", "program": "dft", "energy_above_hull_meV_per_atom": 65, "magnetic_order": "none"}, "notes_on_the_results": {"notes": ["The free electrons' plasma energy is 4.51 eV (4.6 across c and 4.2 along c). With the transitions between bands, the lowest plasmon lies at 10.35 eV, where the mean ε₁ rises through zero and ε₂, with the free electrons' part, is 1.3.", "The mean ε₂ of the transitions between bands is already over 1 at 0.3 eV, the lowest energy that is looked at, so no onset is given. A clear window, in which it stays under 1 just above the plasmon, is looked for only where the plasmon lies under 5 eV.", "At 633 nm, depending on the polarisation, it reflects 74% across c and 66% along c, a contrast of 8 points.", "The absorption of a small sphere of it in water has no strong, clear peak between 0.5 and 5 eV, but rises to 104 μm² per μm³ by 5 eV. The sphere's plasmon needs ε₁ near −3.5 and a small ε₂."]}, "run_times": {"this_property": ["r²SCAN+rVV10 single point with independent-particle optics (9 atoms, 288 k-points, 150 bands, k·p interpolation between the k-points): 2.0 min on 4 vCPUs (AMD EPYC)."]}}